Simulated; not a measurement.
{"title": "SiH₂* → Si* + H₂(g), bridging the two atoms of one dimer (Ge and Ge) on otherwise H-covered Ge(001)-2×1", "sort": "elimination from an adsorbed fragment", "process": "epitaxy on Ge from the vapour, or its doping, pretreatment or contamination", "equation": "SiH₂* → Si* + H₂(g)", "surface": "H-covered Ge(001)-2×1: rows of dimers, eight to a cell. Each dangling bond bears H, except at the reacting site. The site is the two atoms of one dimer (Ge and Ge), which the group bridges. In the equation, * marks a group on the surface.", "series": [{"series": "elimination from an adsorbed fragment, as the crystal changes (reaction: SiH₂* → Si* + H₂(g); face: (001)-2×1; cover of the other sites: H; site: the two atoms of one dimer, bridged)", "what_changes": "the crystal", "here": "Ge, bridging the two atoms of one dimer (Ge and Ge)"}, {"series": "elimination from an adsorbed fragment, as the cover of the other sites changes (reaction: SiH₂* → Si* + H₂(g); crystal: Ge; face: (001)-2×1; bridging the two atoms of one dimer (Ge and Ge))", "what_changes": "the cover of the other sites", "here": "H"}, {"series": "elimination from an adsorbed fragment, as the reaction changes (crystal: Ge; face: (001)-2×1; cover of the other sites: H; bridging the two atoms of one dimer (Ge and Ge))", "what_changes": "the reaction", "here": "SiH₂* → Si* + H₂(g)"}, {"series": "elimination from an adsorbed fragment, as the site changes (reaction: SiH₂* → Si* + H₂(g); crystal: Ge; face: (001)-2×1; cover of the other sites: H)", "what_changes": "the site", "here": "bridging the two atoms of one dimer (Ge and Ge)"}], "method": {"slab": "The slab has 7 atomic layers, and was built at the bulk's r²SCAN+rVV10 lattice constants. Its lowest two layers are held, as is the underside's ending of H. The top's reconstruction and cover were chosen, and weren't tested against others. For this record DFT relaxed all but the 64 held atoms of the slab's 161 (Ge₁₁₂SiH₄₈), in a periodic cell of 16.00 by 16.00 Å at 90° (2.56 nm²) that is 25 Å high.", "dft": "Plane-wave PAW DFT in our DFT code, with a cutoff of 510 eV (around which the plane waves fade out), the single k-point (0.25, 0.25), Gaussian smearing of 0.02 eV and a dipole correction. Each gas is one molecule in a box, at the same cutoff. Structures were converged on r²SCAN+rVV10's own forces, to 0.03 eV/Å unless a doubt says otherwise, by our optimiser, in which a learned potential only chooses the next point. Each energy is then a single point with a search for lower electronic states, magnetic ones included. The values in HSE06-D3(BJ), rev-vdW-DF2 and RPBE are such single points on r²SCAN+rVV10's structures, and not those methods' own minima or saddles. RPBE has no dispersion term, so can put a state that dispersion binds, as it does a large adsorbed molecule, far too high.", "search": "Paths were searched with the potential PET-MAD (PET-MAD-S 1.6, learned from r²SCAN without spin), with D3(BJ) added. From 2 choices of reacting atoms it relaxed 104 poses with the bonds half made, tried to climb from 10 of them to saddles, and drove the bonds from 10 other starts, and found 20 paths, repeats included. 4 of the lowest paths were then tried in DFT. The record gives one that runs downhill from the gas if there is one, and otherwise the lowest, preferring those without side reactions. Each saddle has a negative curvature in DFT, and was followed down on both sides. A lower path, or another reaction altogether, may exist.", "clusters": "A value “on a cluster” is the slab's in HSE06-D3(BJ), plus the named method's less HSE06-D3(BJ)'s on H10Ge4Si, which is cut from each structure around the reacting atoms, with H on its 8 cut bonds. A gas is its own cluster. Those runs are our DFT code's, all-electron and scalar-relativistic, with the functionals in x2c-TZVPPall with added diffuse functions, and with no counterpoise correction. CCSD(T) is on restricted Hartree–Fock orbitals, with a frozen core and frozen natural orbitals, in x2c-TZVPPall, and MP2 adds the step to x2c-QZVPPall with diffuse functions, without extrapolating. Whatever the cluster leaves out, such as most of a molecule's binding by dispersion, stays the hybrid's. As a test of the cut, the change from r²SCAN+rVV10 to HSE06-D3(BJ) in the reaction energy differs by 0.06 eV between cluster and slab, or 4% of that value.", "zero_point_terms": "They are harmonic, from the vibrations of 5 atoms at and around the reacting bonds, with all the others held. Each is for r²SCAN+rVV10's own states, and needn't suit a method whose value is between others.", "warnings": "The optimiser's points go through the program's interface for dynamics, which can warn of a trajectory's energy whenever the search jumps to an unrelated structure. A real change of electronic state at a given structure shows against its single point, and is then listed as a doubt."}, "known_errors": ["This sort of step hasn't been checked against measurements. Where 17 of our saddles' energies from the gas were set against experiments, mostly for small molecules on silicon and metals, r²SCAN+rVV10 was off by 0.38 eV on average (70% of their mean size), and too low in 16. On the same structures the error was 0.30 eV (55%) in rev-vdW-DF2, 0.28 eV (51%) in RPBE.", "In 94 random steps of this kind, a second search with two to four times the tries found a path more than 0.1 eV lower, or one with no barrier, in 6, where barriers averaged 1.0 eV. Six slower ones hadn't ended, and neither search can find a mechanism that wasn't among its routes.", "On our structures, mostly of non-metals, VASP's single points repeated 133 of r²SCAN+rVV10's barriers to 0.008 eV on average (1% of their mean size), and 159 reaction energies to 0.012 eV (1%). A finer k-mesh moved such values by under 0.01 eV on average (under 1%), and by 0.17 eV at most.", "Energies are electronic ones, extrapolated to no smearing, with no zero-point, thermal or entropy terms and no spin–orbit coupling. They hold for this slab and coverage, and the slab's size wasn't varied for this case."], "doubts": ["Some of these results are doubtful; see the notes after them."], "reacting_bonds": {"site_and_mechanism": "the group's H leaves with one of its own H atoms", "bonds_to_form": ["H160–H161"], "bonds_to_break": ["Si159–H160", "Si159–H161"]}, "outcome": "One saddle was found on the path.", "values": [{"quantity": "barrier, for a part of the step", "definition": "The energy of the saddle less that of the surface before the step. The path itself starts 0.81 eV above the latter, and no barrier between those two was calculated.", "eV": {"r²SCAN+rVV10": 1.78, "CCSD(T) on a cluster": 1.84, "HSE06-D3(BJ)": 1.73, "rev-vdW-DF2": 1.62, "RPBE": 1.67, "ωB97M-V on a cluster": 1.78}, "agreement": "The slab's 3 methods with dispersion span 0.16 eV, or 9% of r²SCAN+rVV10's value.", "zero_point_term_to_add_eV": {"r²SCAN+rVV10": -0.07}}, {"quantity": "reverse barrier, for a part of the step", "definition": "The energy of the saddle less that of the path's end.", "eV": {"r²SCAN+rVV10": 0.3, "CCSD(T) on a cluster": 0.51, "HSE06-D3(BJ)": 0.32, "rev-vdW-DF2": 0.51, "RPBE": 0.55, "ωB97M-V on a cluster": 0.37}, "agreement": "The slab's 3 methods with dispersion span 0.21 eV, or 70% of r²SCAN+rVV10's value.", "zero_point_term_to_add_eV": {"r²SCAN+rVV10": 0.05}}, {"quantity": "reaction energy", "definition": "The energy of the products apart less that of the surface before the step. It's negative where the step releases energy. The surface after was relaxed from this path's end, and may not be in its lowest form.", "eV": {"r²SCAN+rVV10": 1.5, "CCSD(T) on a cluster": 1.37, "HSE06-D3(BJ)": 1.46, "rev-vdW-DF2": 1.14, "RPBE": 1.1, "ωB97M-V on a cluster": 1.46}, "agreement": "The slab's 3 methods with dispersion agree on the sign, and span 0.36 eV, or 24% of r²SCAN+rVV10's value. RPBE, without dispersion, has the same sign as r²SCAN+rVV10.", "zero_point_term_to_add_eV": {"r²SCAN+rVV10": -0.15}}, {"quantity": "reaction energy before anything leaves", "definition": "The energy of the path's end less that of the surface before the step.", "eV": {"r²SCAN+rVV10": 1.47, "CCSD(T) on a cluster": 1.33, "HSE06-D3(BJ)": 1.4, "rev-vdW-DF2": 1.11, "RPBE": 1.12, "ωB97M-V on a cluster": 1.42}, "agreement": "The slab's 3 methods with dispersion agree on the sign, and span 0.36 eV, or 24% of r²SCAN+rVV10's value. RPBE, without dispersion, has the same sign as r²SCAN+rVV10.", "zero_point_term_to_add_eV": {"r²SCAN+rVV10": -0.12}}, {"quantity": "desorption energy of what leaves", "definition": "The energy of the products apart less that of the path's end. It includes the surface's relaxation afterwards, and no barrier to it was searched for.", "eV": {"r²SCAN+rVV10": 0.03, "CCSD(T) on a cluster": 0.04, "HSE06-D3(BJ)": 0.06, "rev-vdW-DF2": 0.03, "RPBE": -0.02, "ωB97M-V on a cluster": 0.04}, "agreement": "The slab's 3 methods with dispersion agree on the sign, and span 0.03 eV.", "zero_point_term_to_add_eV": {"r²SCAN+rVV10": -0.03}}], "notes": ["Where two minima follow each other on the path, the saddle between them wasn't located. They can differ in conformation or in bonding.", "No rate is given, since the barrier or the vibrations that were calculated don't support one.", "HSE06-D3(BJ)'s values, and those on a cluster that build on them, are less sure, since the program warned of the saddle (dispersion reference change)."], "states": {"about": "All of these are r²SCAN+rVV10's, unless a key names another method. An atom's number is its place in the cell, and a bonded neighbour is any atom within about 1.3 times the sum of the covalent radii, which at a saddle can be a mere contact. Energies count from the surface before the step, with any arriving gas far away. An imaginary wavenumber is from DFT's curvature along a direction that the optimiser's model gave, so its size is a lower limit. Stiff vibrations are the harmonic ones above 1300 cm⁻¹, of the atoms around the reacting bonds alone. Bader's charges are left out where their basins were doubtful, and on a slab with covalent bonds between like atoms, where their signs can mislead. Löwdin's are on another scale, and are too positive by the electrons that their orbitals miss, as their mean shows. A slab's gap and edges are those of the whole thin slab at its k-points, surface states and underside included, so they aren't the material's own. Those points omit Γ, so they can overstate even the slab's gap, and serve only to compare states. Where a molecule has no bound empty level, its LUMO is a state of its box. The dipole is the whole cell's, and is positive where its positive end is on top.", "in_order": [{"state": "the surface before the step", "is": "a minimum", "energy_eV": 0.0, "lengths_Å": {"H160–H161": 2.46, "Si159–H160": 1.49, "Si159–H161": 1.48}, "stiff_vibrations_per_cm": [2186, 2214], "bonded_neighbours_Å": {"Si159": "H161 1.48, H160 1.49, Ge12 2.36, Ge11 2.36", "H160": "Si159 1.49", "H161": "Si159 1.48"}, "loewdin_charges_e": {"Si159": 0.39, "H160": -0.05, "H161": -0.05, "mean of all atoms": 0.03}, "gap_eV": {"r²SCAN+rVV10": 1.63, "HSE06-D3(BJ)": 2.0}, "band_edges_from_the_vacuum_eV": {"r²SCAN+rVV10": {"highest_filled": -4.94, "lowest_empty": -3.31}, "HSE06-D3(BJ)": {"highest_filled": -5.09, "lowest_empty": -3.09}}, "dipole_e_Å": 0.25}, {"state": "the path's start", "is": "a minimum", "energy_eV": 0.81, "lengths_Å": {"H160–H161": 2.29, "Si159–H160": 1.53, "Si159–H161": 1.75}, "other_bonds_since_the_reactants": "Ge11–H161 formed"}, {"state": "the saddle", "is": "a saddle", "energy_eV": 1.78, "lengths_Å": {"H160–H161": 0.9, "Si159–H160": 1.7, "Si159–H161": 1.75}, "angles_deg": {"Si159–H160–H161": 78, "Si159–H161–H160": 72}, "imaginary_wavenumber_per_cm": 110, "stiff_vibrations_per_cm": [1485, 2334], "bonded_neighbours_Å": {"Si159": "H160 1.70, H161 1.75, Ge11 2.47, Ge12 2.47", "H160": "H161 0.90, Si159 1.70", "H161": "H160 0.90, Si159 1.75"}, "loewdin_charges_e": {"Si159": 0.11, "H160": 0.1, "H161": 0.14, "mean of all atoms": 0.03}, "gap_eV": {"r²SCAN+rVV10": 1.52, "HSE06-D3(BJ)": 1.89}, "dipole_e_Å": 0.26}, {"state": "intermediate 1", "is": "a minimum", "energy_eV": 1.78, "lengths_Å": {"H160–H161": 0.82, "Si159–H160": 1.8, "Si159–H161": 1.86}}, {"state": "the path's end", "is": "a minimum", "energy_eV": 1.47, "lengths_Å": {"H160–H161": 0.74, "Si159–H160": 3.84, "Si159–H161": 3.71}, "stiff_vibrations_per_cm": [4408], "bonded_neighbours_Å": {"Si159": "Ge12 2.33, Ge11 2.33", "H160": "H161 0.74", "H161": "H160 0.74"}, "loewdin_charges_e": {"Si159": 0.13, "H160": 0.05, "H161": 0.02, "mean of all atoms": 0.03}, "gap_eV": {"r²SCAN+rVV10": 1.14, "HSE06-D3(BJ)": 1.5}, "dipole_e_Å": 0.15}, {"state": "the surface after the step", "is": "a minimum", "bonded_neighbours_Å": {"Si159": "Ge12 2.33, Ge11 2.33"}, "loewdin_charges_e": {"Si159": 0.12, "mean of all atoms": 0.03}, "gap_eV": {"r²SCAN+rVV10": 1.15, "HSE06-D3(BJ)": 1.5}, "band_edges_from_the_vacuum_eV": {"r²SCAN+rVV10": {"highest_filled": -4.93, "lowest_empty": -3.77}, "HSE06-D3(BJ)": {"highest_filled": -5.06, "lowest_empty": -3.55}}, "dipole_e_Å": 0.13}, {"state": "the leaving gas", "is": "a molecule of H₂", "lengths_Å": {"H160–H161": 0.74}, "stiff_vibrations_per_cm": [4434], "bonded_neighbours_Å": {"H160": "H161 0.74", "H161": "H160 0.74"}, "loewdin_charges_e": {"H160": 0.04, "H161": 0.04, "mean of all atoms": 0.04}, "homo_lumo_gap_eV": {"r²SCAN+rVV10": 10.91, "HSE06-D3(BJ)": 11.49}}]}, "structures": {"about": "Positions in Å of the reacting groups and the atoms that hold them, with the vacuum along +z. The slab is periodic in its plane, so two bonded atoms may be printed a cell apart. The minima and saddles are r²SCAN+rVV10's.", "the path's start": "Ge11 8.88 7.99 15.11; Ge12 11.37 8.01 15.41; Si159 10.18 8.09 17.54; H160 10.08 6.57 17.51; H161 8.61 8.16 16.78", "the saddle": "Ge11 8.82 8.01 15.23; Ge12 11.35 7.98 15.35; Si159 9.99 8.37 17.37; H160 9.87 6.72 17.77; H161 9.31 6.79 17.07", "the path's end": "Ge11 8.52 7.98 15.45; Ge12 11.48 7.98 15.45; Si159 10.00 9.05 16.90; H160 10.11 5.94 19.14; H161 9.90 5.70 18.47"}, "notes_on_the_results": {"doubts": ["Si159–H160 and Si159–H161 parted between intermediate 1 and the path's end, where no saddle was located, so the saddles given are those of other parts of the step.", "The path's start lies 0.81 eV above the surface before the step. No path up to it was converged, so a higher saddle may lie there."]}, "run_times": ["relaxations with the learned potential PET-MAD and D3(BJ) (161 atoms): 53 s on 8 vCPUs (AMD EPYC).", "search for the step's paths with the learned potential PET-MAD and D3(BJ) (161 atoms): 2,112 s on 16 vCPUs (Intel Xeon).", "r²SCAN+rVV10 relaxation in our DFT code, with the learned potential PET-MAD choosing the steps, 2 runs (159 to 161 atoms): 127 to 193 s each on 16 vCPUs (AMD EPYC).", "r²SCAN+rVV10 single point in our DFT code, with a search for lower electronic states, 7 runs (159 to 161 atoms): 207 to 1,850 s each on 16 vCPUs (AMD EPYC).", "r²SCAN+rVV10 search for saddles and their ends in our DFT code, with the learned potential PET-MAD choosing the steps (161 atoms): 2,622 s on 16 vCPUs (AMD EPYC).", "r²SCAN+rVV10 relaxation of a molecule in our DFT code, with the learned potential PET-MAD choosing the steps (2 atoms): 12 s on 8 vCPUs (AMD EPYC).", "r²SCAN+rVV10 single point of a molecule in our DFT code, with a search for lower electronic states (2 atoms): 15 s on 8 vCPUs (AMD EPYC).", "rev-vdW-DF2 single point of a molecule in our DFT code, with a search for lower electronic states (2 atoms): 11 s on 8 vCPUs (AMD EPYC).", "RPBE single point of a molecule in our DFT code, with a search for lower electronic states (2 atoms): 6 s on 8 vCPUs (AMD EPYC).", "HSE06-D3(BJ) single point of a molecule in our DFT code, with a search for lower electronic states (2 atoms): 11 s on 8 vCPUs (AMD EPYC).", "rev-vdW-DF2 single point in our DFT code, with a search for lower electronic states (161 atoms): 263 s on 16 vCPUs (AMD EPYC).", "RPBE single point in our DFT code, with a search for lower electronic states (161 atoms): 134 s on 16 vCPUs (AMD EPYC).", "HSE06-D3(BJ) single point in our DFT code, with a search for lower electronic states (161 atoms): 39 s on one H200.", "rev-vdW-DF2 single points on 3 structures in our DFT code, with a search for lower electronic states (161 atoms): 966 s on 16 vCPUs (Intel Xeon).", "RPBE single points on 3 structures in our DFT code, with a search for lower electronic states (161 atoms): 720 s on 16 vCPUs (AMD EPYC).", "HSE06-D3(BJ) single points on 3 structures in our DFT code, with a search for lower electronic states (161 atoms): 108 s on one H200.", "r²SCAN+rVV10 force constants by finite differences in our DFT code, 4 runs (159 to 161 atoms): 486 to 942 s each on 16 vCPUs (AMD EPYC).", "r²SCAN+rVV10 force constants by finite differences in our DFT code (2 atoms): 27 s on 8 vCPUs (AMD EPYC).", "single points of a molecule or a capped cluster in HSE06-D3(BJ), ωB97M-V, r²SCAN+rVV10, in a triple-zeta basis, in our DFT code, 5 runs (2 to 15 atoms): 6 to 12 s each on 8 vCPUs (AMD EPYC, Intel Xeon).", "CCSD(T) of a molecule or a capped cluster in a triple-zeta basis, with MP2 in a quadruple-zeta one, in our DFT code, 4 runs (13 to 15 atoms): 52 to 90 s each on 16 vCPUs (AMD EPYC).", "CCSD(T) of a molecule or a capped cluster in a triple-zeta basis, with MP2 in a quadruple-zeta one, in our DFT code (2 atoms): 3 s on 8 vCPUs (AMD EPYC)."]}